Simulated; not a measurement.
{"formula": "Ag2F", "space_group": "P-3m1", "property": "orbital make-up of the electronic states", "method": {"name": "r²SCAN, with Löwdin's projections of the states", "program": "our DFT code", "known_error": "In our tests on 61 crystals, our DFT code and VASP agreed within 0.05 eV on a centre and 1 point on a share nine times in ten, but another choice of orbitals often changes a share by 10 to 60% of itself, and typically moves a centre by 0.1 eV, or by 0.3 for an early metal's d and 0.7 for a metal's p."}, "notes": ["Our DFT code projects the states on free atoms' orbitals, made orthogonal by Löwdin's method, and our own script averages over energy, so counts and shares are approximate.", "A shell's centre is the mean energy of the middle 80% of its filled states, over all its element's atoms, and its marks are the means around their 10% and 90% points. Its count includes its share of the bonds, so a formally empty shell has one too.", "What a shell has below the lowest energy that is counted, as in the 2s bands of N, O and F, is left out, so its count can be short.", "Energies are from the Fermi level, and states are counted down to −12 eV. A shell may have gaps between its marks, so its centre is a mean and needn't be a level. Weight in a distant band can pull a mark far out, and the centre too.", "Densities of states are of both spins, and are converged to about 5%, except beside narrow peaks and in dips. Those at the Fermi level are averaged over about 0.1 eV, so beside a steep edge they take in its tail."], "caution": "Some of these results are doubtful; see the notes after them.", "values": {"filled_shells": {"Ag 4d": {"electrons_per_atom": 9.9, "centre_eV": -3.91, "lower_mark_eV": -5.5, "upper_mark_eV": -2.5}, "F 2p": {"electrons_per_atom": 5.7, "centre_eV": -5.01, "lower_mark_eV": -6.5, "upper_mark_eV": -2.6}}, "states_at_the_fermi_level_per_eV_per_atom": 0.11, "mean_states_per_eV_per_atom_in_ranges_from_the_fermi_level": {"−1.5 to 0 eV": 0.12, "−0.3 to 0 eV": 0.11, "0 to 0.3 eV": 0.11, "0 to 1.5 eV": 0.12}, "shares_at_the_fermi_level_percent": {"Ag 4d": 20, "F 2p": 13, "the rest": 67}, "states_at_the_fermi_level_per_eV_per_atom_of_its_element": {"Ag 4d": 0.033, "F 2p": 0.043}}, "structure": {"cell": {"a": 2.995, "c": 5.723}, "sites": [["Ag", "2d", "1/3", "2/3", 0.3068], ["F", "1a", 0, 0, 0]], "relaxed_in": "r²SCAN", "starting_structure": "a measured one from the Crystallography Open Database"}, "ground_state": {"method": "r²SCAN", "program": "our DFT code", "energy_above_hull_meV_per_atom": 0, "magnetic_order": "none"}, "notes_on_the_results": {"notes": ["Within 1.5 eV of the Fermi level the density of states, per eV and atom and averaged over about 0.1 eV, is highest (0.15) at the upper end of that range. Within 1.5 eV of the Fermi level it is lowest (0.11) at +0.25 eV.", "The rest of the states lies in shells that aren't named, such as most elements' outer s, or in no orbital, as between the atoms. At the Fermi level it is so large that the named shells are a poor description. Most metals' empty p shells aren't projected on, so their neighbours' counts and shares take in part of that weight."]}, "run_times": {"this_property": ["Our DFT code, r²SCAN single point with density of states (3 atoms, 1,176 k-points, 7,500-point k-mesh for the density of states): 7 s on 4 vCPUs (AMD EPYC)."]}}